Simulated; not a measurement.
{"formula": "SrCa3O4", "space_group": "Pm-3m", "property": "band gap", "method": {"name": "HSE06, without phonons or spin–orbit coupling, but for the values that name the coupling", "program": "dft", "known_error": "In our tests on four oxides of alkali or alkaline-earth metals to which it gave over 4 eV, HSE06 was 1.0 to 1.7 eV narrower than the measured band gap."}, "notes": ["In hindsight, the tests on four oxides probably overstate HSE06's error by about a fifth, since for Li₂O and CaO they set its indirect gap against a measured one that is probably direct. With its direct gaps for those two, HSE06 is about 0.8 to 1.35 eV too narrow."], "values": {"band_gap_eV": 5.02, "gap_type": "direct", "valence_top_at": "Γ", "conduction_bottom_at": "Γ", "least_direct_gap_eV": 5.02, "band_gap_with_spin_orbit_eV": 4.98}, "structure": {"cell": {"a": 4.901}, "sites": [["Sr", "1a", 0, 0, 0], ["Ca", "3c", 0, 0.5, 0.5], ["O", "1b", 0.5, 0.5, 0.5], ["O", "3d", 0.5, 0, 0]], "relaxed_in": "r²SCAN", "starting_structure": "a calculated one from the Materials Project"}, "ground_state": {"method": "r²SCAN", "program": "dft", "energy_above_hull_meV_per_atom": 45, "band_gap_eV": 3.9, "magnetic_order": "none"}, "notes_on_the_results": {"notes": ["The gap with spin–orbit coupling is HSE06's, less the 0.04 eV that the coupling takes from the gap in r²SCAN on this structure."]}, "run_times": {"this_property": ["HSE06 single point with band energies (8 atoms, 54 k-points, bands at 2 k-points): 6 s on 16 vCPUs (AMD EPYC).", "r²SCAN+SOC single point with band energies (8 atoms, 5×5×5 k-mesh, with a search for the band edges over many further k-points): 4 s on 16 vCPUs (AMD EPYC).", "Together these used 2.7 vCPU-minutes.", "Of these, the runs added for a study of the band edges with spin–orbit coupling (methods run: r²SCAN+SOC) used 64 vCPU-seconds.", "A calculation may also rest on runs that weren't added for it."]}}